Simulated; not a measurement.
{"formula": "Sr3YFe2O8", "space_group": "Cm", "property": "relaxed structure and formation energy", "method": {"name": "r²SCAN+U (U = 2.5 eV on Fe)", "program": "dft", "known_error": "On oxides and halides with a U in our tests, it missed measured formation enthalpies by 0.03 eV per atom and volumes by 1% on average. Its competing phases and elements may have used any of our builds. Put on one zero, their energies agreed within 0.13 meV per atom in nine of ten, but about one magnetic run in fifty ended in another state."}, "notes": ["A learned potential took the relaxation's first steps, and DFT finished it. No distortion of lower symmetry was looked for, except any that an order of spins or orbitals brings, so the crystal may be unstable against one.", "The hull is built from a list of measured and predicted phases of these elements, in the same method. Most of those were relaxed by a learned potential and then loosely by DFT, which in a few left the potential's cell as it was.", "The energies of the metals with a U, and of O₂, F₂ and Cl₂, each have a shift that is fitted to measured formation enthalpies.", "A label such as Sr1 counts that element's sites, in the structure's order.", "The formation energy is relative to fcc Sr (ferromagnetic in r²SCAN, unlike the real metal; the moments lower that metal by about 8 meV per Sr atom), hcp Y (ferromagnetic in r²SCAN, unlike the real metal; the moments lower that metal by about 40 meV per Y atom), Fe's fitted energy and O₂'s fitted energy.", "Our list of phases has no other structure of this formula, so none was compared.", "In our tests on oxides, the gap in r²SCAN with a U missed measured ones by 0.5 eV on average, and was about as often too wide as too narrow.", "r²SCAN+U can choose the wrong magnetic order, or give one to a crystal that really has none."], "caution": "Some of these results are doubtful; see the notes after them.", "structure": {"cell": {"a": 12.614, "b": 5.358, "c": 5.437, "beta": 90.02}, "sites": [["Sr", "2a", 0, 0, 0], ["Sr", "2a", 0.2068, 0, 0.5035], ["Sr", "2a", 0.5006, 0, 0.5071], ["Y", "2a", 0.7151, 0, 0.0297], ["Fe", "2a", 0.3454, 0, 0.0053], ["Fe", "2a", 0.8561, 0, 0.5044], ["O", "2a", 0.0109, 0, 0.5179], ["O", "2a", 0.189, 0, 0.0274], ["O", "2a", 0.5458, 0, 0.9748], ["O", "2a", 0.6949, 0, 0.4456], ["O", "4b", 0.3412, 0.2522, 0.7665], ["O", "4b", 0.3585, 0.2458, 0.2439]], "relaxed_in": "r²SCAN+U (U = 2.5 eV on Fe)", "before_relaxation": {"source": "a guess, made by putting other elements into a known structure and scaling its cell", "space_group": "Amm2", "cell": {"a": 5.342, "b": 5.38, "c": 12.355}, "sites": [["Sr", "2a", 0, 0, 0], ["Sr", "2a", 0, 0, 0.2879], ["Sr", "2b", 0.5, 0, 0.498], ["Y", "2b", 0.5, 0, 0.778], ["Fe", "2a", 0, 0, 0.6431], ["Fe", "2b", 0.5, 0, 0.145], ["O", "2a", 0, 0, 0.4898], ["O", "2a", 0, 0, 0.8007], ["O", "2b", 0.5, 0, 0.3056], ["O", "2b", 0.5, 0, 0.9588], ["O", "8f", 0.2563, 0.2406, 0.6484]]}}, "values": {"formation_energy_eV_per_atom": -2.7, "energy_above_hull_meV_per_atom": 42, "band_gap_eV": 0.3, "gap_is_direct": false, "least_direct_gap_eV": 0.54, "density_g_per_cm3": 5.35, "volume_Å3_per_atom": 13.12, "magnetic_order": "ferromagnetic", "kind_of_order_is_decided_in_this_method": false, "net_moment_μB_per_formula_unit": 9.0, "dimensions_of_bonding": 3, "is_polar": true, "nearest_neighbours_Å": {"Fe–O": 1.86, "Y–O": 2.16, "Sr–O": 2.39}, "neighbours": {"Sr1 and Sr2": "9 O at 2.39 to 2.86 Å", "Sr3": "9 O at 2.47 to 2.95 Å", "Y": "8 O at 2.16 to 2.70 Å [1 more O at 3.19 Å]", "Fe1": "6 O (5 at 1.86 to 1.98 and 1 at 2.53 Å)", "Fe2": "6 O at 1.95 to 2.06 Å [FeO₆ octahedron, angles 84 to 94°]", "O1": "1 Fe at 1.95 Å and 5 Sr at 2.47 to 2.82 Å", "O2": "1 Fe at 1.98 Å, 3 Sr (1 at 2.39, 1 at 2.60 and 1 at 2.86 Å) and 2 Y at 2.70 Å", "O3": "1 Y at 2.16 Å, 1 Fe at 2.53 Å and 4 Sr (1 at 2.61, 2 at 2.74 and 1 at 2.95 Å)", "O4": "1 Fe at 2.06 Å, 1 Y at 2.28 Å and 3 Sr (1 at 2.47 and 2 at 2.70 Å)", "O5 and O6": "2 Fe at 1.86 to 1.97 Å (172 to 174° apart), 1 Y at 2.52 to 2.55 Å and 3 Sr at 2.60 to 2.80 Å"}, "shortest_distances_of_other_pairs_Å": {"Y–Fe": 3.13, "Sr–Fe": 3.23, "Sr–Y": 3.6, "Sr–Sr": 3.71, "Fe–Fe": 3.82}, "lowest_mixture_of_other_formulas": [{"formula": "Sr2FeO4", "space_group": "I4/mmm", "share_of_atoms": 0.5, "formation_energy_eV_per_atom": -2.517, "structure_is_from": "the Materials Project"}, {"formula": "Sr2Fe2O5", "space_group": "Ima2", "share_of_atoms": 0.321, "formation_energy_eV_per_atom": -2.415}, {"formula": "Y2O3", "space_group": "Ia-3", "share_of_atoms": 0.179, "formation_energy_eV_per_atom": -3.96, "structure_is_from": "the Materials Project"}], "energy_above_that_mixture_meV_per_atom": 42}, "notes_on_the_results": {"notes": ["The crystal's relaxation began in space group Amm2 with 14 atoms in the primitive cell, and didn't keep that symmetry.", "Through its 9 O, Sr1 shares faces with 4 Sr, 1 Y and 4 Fe, edges with 2 Sr and 2 Y, and corners with 8 Sr and 1 Fe. Through its 9 O, Sr2 shares faces with 1 Sr, 2 Y and 4 Fe, edges with 4 Sr and 2 Y, and corners with 8 Sr and 1 Fe. Through its 9 O, Sr3 shares faces with 5 Sr and 4 Fe, edges with 2 Sr and 1 Y, and corners with 4 Sr, 5 Y and 1 Fe. Through its 8 O, Y shares faces with 3 Sr and 3 Fe, edges with 5 Sr and 1 Fe, and corners with 5 Sr, 2 Y and 1 Fe. Through its 6 O, Fe1 shares faces with 6 Sr and 2 Y, and corners with 1 Sr, 1 Y and 4 Fe (Fe–O–Fe 172 to 174°). Through its 6 O, Fe2 shares faces with 6 Sr and 1 Y, an edge with 1 Y, and corners with 2 Sr and 4 Fe (Fe–O–Fe 172 to 174°).", "The magnetic order is undecided, since an order that lay near or below parallel spins in rougher runs has no final run on this structure.", "Occupations of the d shells' natural orbitals, out of 1 for each spin, with U = 2.5 eV on Fe: Fe2, majority 1.00 × 3, 0.96, 0.95 and minority 0.29, 0.24, 0.13, 0.12 × 2; Fe1, majority 1.00 × 3, 0.99, 0.79 and minority 0.31 × 2, 0.16, 0.15 × 2.", "The electrons with a U may settle in several states, and this is the lowest that a search found in this cell.", "The band gap is indirect, from the zone-boundary point k = (1, 0, 0) to the zone-boundary point k = (0.5, 0.5, 0). Both edges of the gap belong to the majority spin. The least direct gap within one spin lies at a point near k = (0.02, 0.5, 0). Here k is in the reciprocal axes of the conventional cell."]}, "run_times": {"relaxation_and_ground_state": ["The learned potential PET-OMat, first guess at the structure, which DFT may not use (14 atoms): 9 s on 4 vCPUs (AMD EPYC).", "r²SCAN+U single point, 15 runs: from 15 s (14 atoms, 120 k-points, light settings) to 35 s (28 atoms, 24 k-points, spin-polarised, light settings) on 4 vCPUs (AMD EPYC), summing to 6.2 min.", "r²SCAN+U single point, 40 runs (spin-polarised): from 11 s (14 atoms, 120 k-points, light settings) to 69 s (56 atoms, 48 k-points, light settings) on 16 vCPUs (AMD EPYC), summing to 20 min.", "r²SCAN+U search for the lowest filling of the orbitals, 3 runs (spin-polarised, light settings): from 24 s (14 atoms, 3×3×3 k-mesh) to 42 s (28 atoms, 12 k-points) on 4 vCPUs (AMD EPYC), summing to 90 s.", "r²SCAN+U relaxation, 5 runs (spin-polarised): from 18 s (14 atoms, 120 k-points, 6 steps) to 91 s (28 atoms, 100 k-points, 13 steps) on 16 vCPUs (AMD EPYC), summing to 4.6 min.", "r²SCAN+U single point with band energies, 3 runs (14 atoms, 200 k-points, spin-polarised): from 13 s (bands at 44 k-points) to 40 s (bands at 192 k-points) on 16 vCPUs (AMD EPYC), summing to 73 s.", "Together these used 7.5 vCPU-hours."]}}